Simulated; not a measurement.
{"formula": "Ba2ScPd4Sb3", "space_group": "P-4m2", "property": "Mössbauer parameters", "of": {"nucleus": "121Sb"}, "method": {"name": "r²SCAN", "program": "dft", "known_error": "In our tests its isomer shifts missed 16 measured ones by 0.5 mm/s on average, and its quadrupole couplings missed 83 measured ones of various elements, three of them Sb's, by 10% in the median."}, "notes": ["The parameters are for atoms at rest. Velocities are for the γ ray of 37.13 keV. The coupling is eQVzz, for the ground level's tabulated quadrupole moment Q of −543 mb (Stone, IAEA, INDC(NDS)-0833, 2021). A site's number counts its element's sites in the structure's order.", "The isomer shift is against InSb, from the density at the nucleus by a straight line that is fitted to the measured shifts of 16 sites. In our tests that line put InSb itself at +0.47 mm/s, and not at zero. How well it ranks similar crystals hasn't been tested.", "Spin–orbit coupling is left out, which can move the gradients at and beside Sb. In our tests it moved some heavy elements' by next to nothing, and Bi's in Bi₂Se₃ by over half."], "caution": "Some of these results are doubtful; see the notes after them.", "structure": {"cell": {"a": 4.661, "c": 11.135}, "sites": [["Ba", "2g", 0, 0.5, 0.2631], ["Sc", "1a", 0, 0, 0], ["Pd", "1c", 0.5, 0.5, 0.5], ["Pd", "1d", 0, 0, 0.5], ["Pd", "2g", 0, 0.5, 0.8699], ["Sb", "1b", 0.5, 0.5, 0], ["Sb", "2g", 0, 0.5, 0.6247]], "relaxed_in": "r²SCAN", "starting_structure": "a calculated one from the Alexandria database"}, "values": {"sites": {"Sb1": {"isomer_shift_mm_per_s": 1.87, "quadrupole_coupling_mm_per_s": 0.3, "Vzz_1e21_V_per_m2": -0.68, "asymmetry": 0, "Vzz_axis": "along c"}, "Sb2": {"isomer_shift_mm_per_s": 1.16, "quadrupole_coupling_mm_per_s": 2.51, "Vzz_1e21_V_per_m2": -5.73, "asymmetry": 0.77, "Vzz_axis": "at right angles to c"}}, "mean_isomer_shift_mm_per_s": 1.39}, "ground_state": {"method": "r²SCAN", "program": "dft", "energy_above_hull_meV_per_atom": 99, "magnetic_order": "none"}, "notes_on_the_results": {"notes": ["At Sb1, a coarser mesh of k-points changes the quadrupole coupling by 0.04 mm/s.", "By Löwdin's projections, Sb1's valence shell holds 1.54 s and 3.79 p electrons, of which the p orbital along the axis of Vzz holds 1.23 electrons, and the two across it 1.28 each on average; Sb2's valence shell holds 1.52 s and 3.54 p electrons, of which the p orbital along the axis of Vzz holds 1.21 electrons, and the two across it 1.16 each on average. These counts move charge from anions to cations, so they compare only between sites with like neighbours, and to about 0.03 electron. In our tests an imbalance of under 0.2 electron followed the gradient poorly. In a few test crystals an s electron was worth about −19 mm/s of shift, and a p electron +1."]}, "run_times": {"this_property": ["r²SCAN single point with electric field gradients, 2 runs (10 atoms): 25 s (768 k-points) and 29 s (1,620 k-points) on 16 vCPUs (Intel Xeon).", "r²SCAN single point (10 atoms, 384 k-points): 62 s on 4 vCPUs (Intel Xeon).", "Together these used 19 vCPU-minutes."]}}